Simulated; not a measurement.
{"formula": "Rb3Ir2H9", "space_group": "P6_3/mmc", "property": "electric field gradients and quadrupole couplings", "method": {"name": "r²SCAN", "program": "dft", "known_error": "These runs use's own PAW data, which differ from the ground state's."}, "notes": ["The gradients are for atoms at rest. Vzz is the tensor's principal value of largest size. A coupling is the size of eQVzz/h, for the isotope's tabulated quadrupole moment Q (Stone, IAEA, INDC(NDS)-0833, 2021). A site's number counts its element's sites in the structure's order.", "Spin–orbit coupling is left out, which can move the gradients at and beside Ir. In our tests it moved some heavy elements' by next to nothing, and Bi's in Bi₂Se₃ by over half.", "Our tests had no ²H.", "The remaining notes are on the crystal's structure and ground state.", "The gap in r²SCAN is typically 20 to 30% too narrow, by our tests."], "values": {"sites": {"Rb1": {"Vzz_1e21_V_per_m2": 6.56, "asymmetry": 0.0, "isotope": "87Rb", "quadrupole_coupling_size_MHz": 21.2, "highest_NQR_line_MHz": 10.6}, "Rb2": {"Vzz_1e21_V_per_m2": 0.35, "asymmetry": 0.0, "isotope": "87Rb", "quadrupole_coupling_size_MHz": 1.14, "highest_NQR_line_MHz": 0.571}, "Ir": {"Vzz_1e21_V_per_m2": -21.4, "asymmetry": 0.0, "Vzz_axis": "along c", "isotope": "191Ir", "quadrupole_coupling_size_MHz": 422, "highest_NQR_line_MHz": 211}, "H1": {"Vzz_1e21_V_per_m2": -0.57, "asymmetry": 0.41, "isotope": "2H", "quadrupole_coupling_size_MHz": 0.039, "highest_NQR_line_MHz": 0.034}, "H2": {"Vzz_1e21_V_per_m2": 1.47, "asymmetry": 0.01, "isotope": "2H", "quadrupole_coupling_size_MHz": 0.102, "highest_NQR_line_MHz": 0.077}}}, "structure": {"cell": {"a": 5.959, "c": 14.922}, "sites": [["Rb", "2b", 0, 0, 0.25], ["Rb", "4f", "1/3", "2/3", 0.0859], ["Ir", "4f", "1/3", "2/3", 0.6656], ["H", "6h", 0.5347, 0.0694, 0.25], ["H", "12k", 0.2152, 0.4304, 0.5952]], "relaxed_in": "r²SCAN", "starting_structure": "a calculated one from the Alexandria database"}, "ground_state": {"method": "r²SCAN", "program": "dft", "energy_above_hull_meV_per_atom": 0, "magnetic_order": "none"}, "notes_on_the_results": {"notes": ["By Löwdin's projections in the DFT code, Ir's d orbitals hold 8.11 electrons, and dxy + dx²−y² − (dxz + dyz)/2 − dz² is +0.33, with z along the axis of Vzz. These counts move charge from anions to cations, so they compare only between sites with like neighbours, and to about 0.03 electron. A positive imbalance makes Vzz more positive, but uneven p orbitals, which aren't counted, often outweigh it.", "The gradient at Ir is less sure than the known error says."]}, "run_times": {"this_property": ["r²SCAN single point with electric field gradients (28 atoms, 147 k-points): 28 s on 4 vCPUs (Intel Xeon).", "r²SCAN single point (28 atoms, 147 k-points): 10 s on 16 vCPUs (Intel Xeon).", "Together these used 4.5 vCPU-minutes."]}}